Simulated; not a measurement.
{"material": "amorphous Be₂Ta₂O₇ on 4H-SiC", "family": "amorphous insulators on GaN and silicon carbide", "design": {"channel": "4H-SiC", "host": "Be", "guest": "Ta", "share": 0.5, "nitrogen": 0}, "what": "one periodic stack of amorphous Be₂Ta₂O₇ and 4H-SiC(0001), with two interfaces", "formula": "Be20Ta20C120H24O82Si120", "method": "Quenched from the melt with the learned potential PET-MAD, and partly relaxed in r²SCAN with the channel's inner planes held. The barriers use this stack's line-up, HSE06 edges for the channel, and dielectric-dependent PBE0 edges for the vibrating glass. The channel is two mirrored halves, whose backs are capped with hydrogen and face each other across a gap.", "check_against_measurements": {"summary": "Barriers for holes were compared with 18 photoemission values from three groups, mostly of simple oxides on GaN. A change of insulator within one group's values was 0.63 eV off, against 1.03 eV for predicting no change, but among the metal oxides alone it was hardly better than predicting no change. Barriers for electrons failed the same check (1.6 eV off, no better than no change), and oxynitrides, the interface's own dipole and the other properties are unchecked.", "properties": {"barrier for holes": {"bar": "missed, with an error in a change of 0.63 eV, where 0.5 was allowed and predicting no change gives 1.03", "least_change_taken_as_resolved": "0.65 eV"}}, "failed": {"barrier for electrons": "an error in a change of 1.63 eV, against a bar of 0.50 and 1.60 for predicting no change"}}, "known_limit": "Against 12 measured cases on GaN and SiC, ten of this method's conduction edges were within about 0.8 eV, as often high as low. MgO's was about 3 eV too low, and that of an oxide of Al and Ti 1.5 eV too high. So a change in the barrier for electrons between insulators was no better than predicting none.", "caveats": ["By our own rule, a cell is partly crystallised if its cations' strongest Bragg peak is over half a perfect crystal's. Glassy ones have 0.15 to 0.4 of it, and some lie between.", "The hybrid's gaps of these glasses can miss those of real films by about 2 eV either way. Silica's is 9.9 eV against a measured 8.9 (Afanas'ev and Stesmans, 2000), and MgO's barriers on GaN are 2.3 eV for holes and 0.1 for electrons, against a measured 1.2 and 2.8 (Supardan and colleagues, 2019)."], "quench_ps": 14.1, "partly_crystallised": false, "strongest_bragg_peak_of_the_cations": 0.193, "barriers_ev": {"electrons": -0.07, "holes": 3.133}, "r2scan_gap_at_one_k_point_ev": 2.011, "largest_force_left_ev_angstrom": 0.094, "structure_from_learned_potential": {"lattice_angstrom": [[9.228, 5.328, 0.0], [-9.228, 5.328, 0.0], [0.0, 0.0, 44.974]], "sites_fractional": [["Si", 0.9928, 0.4977, 0.6103], ["Si", 0.1648, 0.8328, 0.6087], ["Si", 0.9948, 0.9971, 0.6078], ["Si", 0.1658, 0.3321, 0.6105], ["Si", 0.3316, 0.6663, 0.612], ["Si", 0.3238, 0.1572, 0.6118], ["Si", 0.4994, 0.5046, 0.6103], ["Si", 0.6651, 0.8335, 0.606], ["Si", 0.4956, 0.0011, 0.6106], ["Si", 0.6636, 0.3342, 0.6097], ["Si", 0.8292, 0.6658, 0.6094], ["Si", 0.8317, 0.16, 0.6116], ["C", 0.1635, 0.6636, 0.5967], ["C", 0.3313, 0.9994, 0.5947], ["C", 0.1638, 0.1654, 0.5959], ["C", 0.3313, 0.4996, 0.5964], ["C", 0.4964, 0.8336, 0.5959], ["C", 0.4928, 0.3307, 0.5978], ["C", 0.6646, 0.6652, 0.5943], ["C", 0.8317, 0.9991, 0.5936], ["C", 0.6663, 0.1667, 0.5971], ["C", 0.8298, 0.5002, 0.5949], ["C", 0.9962, 0.8305, 0.5949], ["C", 0.9979, 0.3318, 0.5973], ["Si", 0.1662, 0.6659, 0.5542], ["Si", 0.3333, 0.0004, 0.5535], ["Si", 0.1667, 0.1668, 0.5538], ["Si", 0.3329, 0.4999, 0.5541], ["Si", 0.4985, 0.8335, 0.5537], ["Si", 0.498, 0.3324, 0.5545], ["Si", 0.6665, 0.6659, 0.5529], ["Si", 0.8333, 0.0004, 0.5527], ["Si", 0.6668, 0.1665, 0.5544], ["Si", 0.833, 0.5003, 0.5534], ["Si", 0.999, 0.8324, 0.5533], ["Si", 0.9995, 0.3329, 0.5543], ["C", 0.1667, 0.5, 0.5395], ["C", 0.3333, 0.8333, 0.5395], ["C", 0.1667, 1.0, 0.5395], ["C", 0.3333, 0.3333, 0.5395], ["C", 0.5, 0.6667, 0.5395], ["C", 0.5, 0.1667, 0.5395], ["C", 0.6667, 0.5, 0.5395], ["C", 0.8333, 0.8333, 0.5395], ["C", 0.6667, 1.0, 0.5395], ["C", 0.8333, 0.3333, 0.5395], ["C", 0.0, 0.6667, 0.5395], ["C", 0.0, 0.1667, 0.5395], ["Si", 0.1667, 0.5, 0.4974], ["Si", 0.3333, 0.8333, 0.4974], ["Si", 0.1667, 1.0, 0.4974], ["Si", 0.3333, 0.3333, 0.4974], ["Si", 0.5, 0.6667, 0.4974], ["Si", 0.5, 0.1667, 0.4974], ["Si", 0.6667, 0.5, 0.4974], ["Si", 0.8333, 0.8333, 0.4974], ["Si", 0.6667, 1.0, 0.4974], ["Si", 0.8333, 0.3333, 0.4974], ["Si", 0.0, 0.6667, 0.4974], ["Si", 0.0, 0.1667, 0.4974], ["C", 0.1667, 0.6667, 0.4833], ["C", 0.3333, 0.0, 0.4833], ["C", 0.1667, 0.1667, 0.4833], ["C", 0.3333, 0.5, 0.4833], ["C", 0.5, 0.8333, 0.4833], ["C", 0.5, 0.3333, 0.4833], ["C", 0.6667, 0.6667, 0.4833], ["C", 0.8333, 0.0, 0.4833], ["C", 0.6667, 0.1667, 0.4833], ["C", 0.8333, 0.5, 0.4833], ["C", 0.0, 0.8333, 0.4833], ["C", 0.0, 0.3333, 0.4833], ["Si", 0.1667, 0.6667, 0.4414], ["Si", 0.3333, 0.0, 0.4414], ["Si", 0.1667, 0.1667, 0.4414], ["Si", 0.3333, 0.5, 0.4414], ["Si", 0.5, 0.8333, 0.4414], ["Si", 0.5, 0.3333, 0.4414], ["Si", 0.6667, 0.6667, 0.4414], ["Si", 0.8333, 0.0, 0.4414], ["Si", 0.6667, 0.1667, 0.4414], ["Si", 0.8333, 0.5, 0.4414], ["Si", 0.0, 0.8333, 0.4414], ["Si", 0.0, 0.3333, 0.4414], ["C", 1.0, 0.5, 0.4275], ["C", 0.1667, 0.8333, 0.4275], ["C", 0.0, 0.0, 0.4275], ["C", 0.1667, 0.3333, 0.4275], ["C", 0.3333, 0.6667, 0.4275], ["C", 0.3333, 0.1667, 0.4275], ["C", 0.5, 0.5, 0.4275], ["C", 0.6667, 0.8333, 0.4275], ["C", 0.5, 1.0, 0.4275], ["C", 0.6667, 0.3333, 0.4275], ["C", 0.8333, 0.6667, 0.4275], ["C", 0.8333, 0.1667, 0.4275], ["Si", 1.0, 0.5, 0.3854], ["Si", 0.1667, 0.8333, 0.3854], ["Si", 0.0, 0.0, 0.3854], ["Si", 0.1667, 0.3333, 0.3854], ["Si", 0.3333, 0.6667, 0.3854], ["Si", 0.3333, 0.1667, 0.3854], ["Si", 0.5, 0.5, 0.3854], ["Si", 0.6667, 0.8333, 0.3854], ["Si", 0.5, 1.0, 0.3854], ["Si", 0.6667, 0.3333, 0.3854], ["Si", 0.8333, 0.6667, 0.3854], ["Si", 0.8333, 0.1667, 0.3854], ["C", 0.1667, 0.6667, 0.3714], ["C", 0.3333, 0.0, 0.3714], ["C", 0.1667, 0.1667, 0.3714], ["C", 0.3333, 0.5, 0.3714], ["C", 0.5, 0.8333, 0.3714], ["C", 0.5, 0.3333, 0.3714], ["C", 0.6667, 0.6667, 0.3714], ["C", 0.8333, 0.0, 0.3714], ["C", 0.6667, 0.1667, 0.3714], ["C", 0.8333, 0.5, 0.3714], ["C", 0.0, 0.8333, 0.3714], ["C", 0.0, 0.3333, 0.3714], ["H", 0.1667, 0.6667, 0.3476], ["H", 0.3333, 0.0, 0.3476], ["H", 0.1667, 0.1667, 0.3476], ["H", 0.3333, 0.5, 0.3476], ["H", 0.5, 0.8333, 0.3476], ["H", 0.5, 0.3333, 0.3476], ["H", 0.6667, 0.6667, 0.3476], ["H", 0.8333, 0.0, 0.3476], ["H", 0.6667, 0.1667, 0.3476], ["H", 0.8333, 0.5, 0.3476], ["H", 0.0, 0.8333, 0.3476], ["H", 0.0, 0.3333, 0.3476], ["Si", 0.0014, 0.5123, 0.997], ["Si", 0.1686, 0.8399, 0.9997], ["Si", 0.0038, 0.0087, 0.0004], ["Si", 0.1698, 0.3365, 0.999], ["Si", 0.3319, 0.6673, 0.9998], ["Si", 0.3338, 0.1672, 0.0003], ["Si", 0.5019, 0.5035, 0.0002], ["Si", 0.6747, 0.8401, 0.9985], ["Si", 0.5007, 0.0031, 0.0006], ["Si", 0.6687, 0.3364, 0.0006], ["Si", 0.8394, 0.6756, 0.9997], ["Si", 0.833, 0.1714, 0.0005], ["C", 0.169, 0.6725, 0.0135], ["C", 0.3347, 0.0021, 0.0145], ["C", 0.1695, 0.1715, 0.0143], ["C", 0.3346, 0.5024, 0.0139], ["C", 0.5029, 0.8349, 0.0123], ["C", 0.5009, 0.3362, 0.0134], ["C", 0.6695, 0.6708, 0.0131], ["C", 0.8361, 0.0058, 0.0144], ["C", 0.6666, 0.1693, 0.015], ["C", 0.834, 0.5054, 0.0134], ["C", 0.0035, 0.8409, 0.0144], ["C", 0.0026, 0.3413, 0.0119], ["Si", 0.1668, 0.6674, 0.0555], ["Si", 0.3332, 1.0, 0.0561], ["Si", 0.1669, 0.1673, 0.056], ["Si", 0.3332, 0.5001, 0.0558], ["Si", 0.5007, 0.8335, 0.0553], ["Si", 0.5001, 0.3338, 0.0558], ["Si", 0.6673, 0.6674, 0.0556], ["Si", 0.8336, 0.0008, 0.056], ["Si", 0.6666, 0.167, 0.0563], ["Si", 0.8337, 0.501, 0.0555], ["Si", 0.0007, 0.8347, 0.056], ["Si", 0.0006, 0.3354, 0.0549], ["C", 0.1667, 0.5, 0.0699], ["C", 0.3333, 0.8333, 0.0699], ["C", 0.1667, 1.0, 0.0699], ["C", 0.3333, 0.3333, 0.0699], ["C", 0.5, 0.6667, 0.0699], ["C", 0.5, 0.1667, 0.0699], ["C", 0.6667, 0.5, 0.0699], ["C", 0.8333, 0.8333, 0.0699], ["C", 0.6667, 1.0, 0.0699], ["C", 0.8333, 0.3333, 0.0699], ["C", 0.0, 0.6667, 0.0699], ["C", 0.0, 0.1667, 0.0699], ["Si", 0.1667, 0.5, 0.112], ["Si", 0.3333, 0.8333, 0.112], ["Si", 0.1667, 1.0, 0.112], ["Si", 0.3333, 0.3333, 0.112], ["Si", 0.5, 0.6667, 0.112], ["Si", 0.5, 0.1667, 0.112], ["Si", 0.6667, 0.5, 0.112], ["Si", 0.8333, 0.8333, 0.112], ["Si", 0.6667, 1.0, 0.112], ["Si", 0.8333, 0.3333, 0.112], ["Si", 0.0, 0.6667, 0.112], ["Si", 0.0, 0.1667, 0.112], ["C", 0.1667, 0.6667, 0.126], ["C", 0.3333, 0.0, 0.126], ["C", 0.1667, 0.1667, 0.126], ["C", 0.3333, 0.5, 0.126], ["C", 0.5, 0.8333, 0.126], ["C", 0.5, 0.3333, 0.126], ["C", 0.6667, 0.6667, 0.126], ["C", 0.8333, 0.0, 0.126], ["C", 0.6667, 0.1667, 0.126], ["C", 0.8333, 0.5, 0.126], ["C", 0.0, 0.8333, 0.126], ["C", 0.0, 0.3333, 0.126], ["Si", 0.1667, 0.6667, 0.168], ["Si", 0.3333, 0.0, 0.168], ["Si", 0.1667, 0.1667, 0.168], ["Si", 0.3333, 0.5, 0.168], ["Si", 0.5, 0.8333, 0.168], ["Si", 0.5, 0.3333, 0.168], ["Si", 0.6667, 0.6667, 0.168], ["Si", 0.8333, 0.0, 0.168], ["Si", 0.6667, 0.1667, 0.168], ["Si", 0.8333, 0.5, 0.168], ["Si", 0.0, 0.8333, 0.168], ["Si", 0.0, 0.3333, 0.168], ["C", 1.0, 0.5, 0.1818], ["C", 0.1667, 0.8333, 0.1818], ["C", 0.0, 0.0, 0.1818], ["C", 0.1667, 0.3333, 0.1818], ["C", 0.3333, 0.6667, 0.1818], ["C", 0.3333, 0.1667, 0.1818], ["C", 0.5, 0.5, 0.1818], ["C", 0.6667, 0.8333, 0.1818], ["C", 0.5, 1.0, 0.1818], ["C", 0.6667, 0.3333, 0.1818], ["C", 0.8333, 0.6667, 0.1818], ["C", 0.8333, 0.1667, 0.1818], ["Si", 1.0, 0.5, 0.2239], ["Si", 0.1667, 0.8333, 0.2239], ["Si", 0.0, 0.0, 0.2239], ["Si", 0.1667, 0.3333, 0.2239], ["Si", 0.3333, 0.6667, 0.2239], ["Si", 0.3333, 0.1667, 0.2239], ["Si", 0.5, 0.5, 0.2239], ["Si", 0.6667, 0.8333, 0.2239], ["Si", 0.5, 1.0, 0.2239], ["Si", 0.6667, 0.3333, 0.2239], ["Si", 0.8333, 0.6667, 0.2239], ["Si", 0.8333, 0.1667, 0.2239], ["C", 0.1667, 0.6667, 0.238], ["C", 0.3333, 0.0, 0.238], ["C", 0.1667, 0.1667, 0.238], ["C", 0.3333, 0.5, 0.238], ["C", 0.5, 0.8333, 0.238], ["C", 0.5, 0.3333, 0.238], ["C", 0.6667, 0.6667, 0.238], ["C", 0.8333, 0.0, 0.238], ["C", 0.6667, 0.1667, 0.238], ["C", 0.8333, 0.5, 0.238], ["C", 0.0, 0.8333, 0.238], ["C", 0.0, 0.3333, 0.238], ["H", 0.1667, 0.6667, 0.2618], ["H", 0.3333, 0.0, 0.2618], ["H", 0.1667, 0.1667, 0.2618], ["H", 0.3333, 0.5, 0.2618], ["H", 0.5, 0.8333, 0.2618], ["H", 0.5, 0.3333, 0.2618], ["H", 0.6667, 0.6667, 0.2618], ["H", 0.8333, 0.0, 0.2618], ["H", 0.6667, 0.1667, 0.2618], ["H", 0.8333, 0.5, 0.2618], ["H", 0.0, 0.8333, 0.2618], ["H", 0.0, 0.3333, 0.2618], ["O", 0.8172, 0.7747, 0.8059], ["O", 0.0651, 0.3066, 0.7988], ["Be", 0.9018, 0.2464, 0.794], ["Be", 0.332, 0.6789, 0.6813], ["O", 0.9991, 0.0188, 0.9633], ["O", 0.1427, 0.6725, 0.7421], ["O", 0.2246, 0.2518, 0.8634], ["O", 0.3326, 0.4491, 0.8991], ["Ta", 0.1861, 0.3397, 0.6892], ["Be", 0.6885, 0.8552, 0.9254], ["O", 0.5198, 0.5445, 0.6464], ["O", 0.4916, 0.1299, 0.917], ["O", 0.0315, 0.6359, 0.8523], ["O", 0.5125, 0.5718, 0.7485], ["O", 0.5591, 0.4045, 0.8622], ["Ta", 0.4332, 0.0583, 0.8341], ["O", 0.1632, 0.8464, 0.9629], ["O", 0.6836, 0.8383, 0.6423], ["Ta", 0.4158, 0.4479, 0.8549], ["O", 0.8874, 0.769, 0.8612], ["Be", 0.8602, 0.8519, 0.9505], ["O", 0.5931, 0.0948, 0.8576], ["Be", 0.3925, 0.2743, 0.7923], ["O", 0.277, 0.0356, 0.8544], ["O", 0.4992, 0.0109, 0.964], ["O", 0.8379, 0.1285, 0.6465], ["Ta", 0.7858, 0.2946, 0.7374], ["O", 0.2477, 0.6243, 0.7979], ["O", 0.7463, 0.9488, 0.8614], ["O", 0.6741, 0.5543, 0.6972], ["O", 0.5341, 0.7157, 0.9189], ["O", 0.4342, 0.1103, 0.7094], ["O", 0.0384, 0.1682, 0.7053], ["Ta", 0.6396, 0.6947, 0.6741], ["O", 0.7368, 0.3387, 0.6998], ["Ta", 0.3944, 0.7144, 0.8293], ["O", 0.1746, 0.3292, 0.6477], ["Ta", 0.913, 0.6856, 0.8268], ["Be", 0.5229, 0.7224, 0.736], ["O", 0.992, 0.7041, 0.9107], ["Be", 0.2225, 0.111, 0.8758], ["O", 0.4803, 0.0082, 0.6466], ["Ta", 0.7985, 0.927, 0.8227], ["O", 0.2447, 0.4902, 0.8413], ["O", 0.9878, 0.9876, 0.6445], ["O", 0.9333, 0.8266, 0.7262], ["Be", 0.5887, 0.3959, 0.8275], ["O", 0.3619, 0.3653, 0.704], ["Be", 0.42, 0.1101, 0.7445], ["O", 0.3232, 0.7778, 0.8593], ["O", 0.0001, 0.5499, 0.9623], ["O", 0.9841, 0.6289, 0.6972], ["Be", 0.7566, 0.4221, 0.7847], ["O", 0.323, 0.6453, 0.9631], ["O", 0.7081, 0.8477, 0.9629], ["Be", 0.0784, 0.5612, 0.7151], ["Be", 0.0291, 0.7934, 0.7054], ["Be", 0.1676, 0.4592, 0.8098], ["O", 0.3896, 0.9063, 0.8073], ["Be", 0.0973, 0.1752, 0.803], ["O", 0.129, 0.5142, 0.8995], ["Ta", 0.3948, 0.5587, 0.9362], ["O", 0.7046, 0.4294, 0.7524], ["O", 0.2625, 0.9765, 0.7598], ["O", 0.1745, 0.3238, 0.9626], ["O", 0.9388, 0.2522, 0.8619], ["O", 0.6672, 0.3206, 0.9641], ["Be", 0.9949, 0.6835, 0.9484], ["Ta", 0.1402, 0.688, 0.8883], ["Ta", 0.3062, 0.0106, 0.9334], ["O", 0.2903, 0.1219, 0.6478], ["O", 0.8149, 0.6576, 0.6471], ["Ta", 0.7528, 0.1161, 0.8799], ["O", 0.8286, 0.8412, 0.9167], ["Ta", 0.6653, 0.174, 0.9397], ["O", 0.3262, 0.1475, 0.9645], ["O", 0.0251, 0.0493, 0.7612], ["O", 0.4386, 0.8076, 0.7544], ["Ta", 0.5322, 0.4326, 0.7311], ["O", 0.6934, 0.8559, 0.746], ["O", 0.7962, 0.8968, 0.6885], ["O", 0.7785, 0.273, 0.9057], ["O", 0.0416, 0.208, 0.9141], ["O", 0.1996, 0.0568, 0.908], ["O", 0.9738, 0.4057, 0.7295], ["O", 0.6728, 0.3575, 0.6455], ["O", 0.5113, 0.2299, 0.8128], ["Ta", 0.6203, 0.9699, 0.7674], ["O", 0.07, 0.7544, 0.7979], ["Ta", 0.3437, 0.9805, 0.6785], ["O", 0.5103, 0.6537, 0.8517], ["Be", 0.0693, 0.175, 0.9468], ["O", 0.7824, 0.0776, 0.7984], ["O", 0.1621, 0.8503, 0.6442], ["Ta", 0.8963, 0.9756, 0.7284], ["O", 0.6871, 0.0073, 0.9156], ["O", 0.8136, 0.1684, 0.9645], ["O", 0.1454, 0.94, 0.6909], ["O", 0.1968, 0.5193, 0.6971], ["O", 0.7872, 0.1115, 0.7396], ["Be", 0.1696, 0.054, 0.7702], ["Be", 0.8936, 0.7746, 0.8964], ["O", 0.5642, 0.1079, 0.7586], ["Ta", 0.2318, 0.7874, 0.7726], ["O", 0.9892, 0.0571, 0.8248], ["Be", 0.1203, 0.9718, 0.6573], ["O", 0.3282, 0.815, 0.6933], ["O", 0.963, 0.4913, 0.6465], ["O", 0.7546, 0.4956, 0.8152], ["O", 0.5792, 0.8355, 0.8066], ["O", 0.3373, 0.6649, 0.6473], ["O", 0.5001, 0.6963, 0.6991], ["O", 0.8334, 0.3344, 0.7823], ["O", 0.4486, 0.4179, 0.814], ["O", 0.2327, 0.1627, 0.7962], ["Be", 0.8396, 0.9892, 0.6576], ["O", 0.8682, 0.7098, 0.9636], ["Ta", 0.1146, 0.3342, 0.8837], ["Ta", 0.8203, 0.4976, 0.6719], ["O", 0.2795, 0.8395, 0.912], ["O", 0.4937, 0.5043, 0.9631], ["O", 0.4282, 0.2678, 0.7565]]}, "structure_after_r2scan": {"lattice_angstrom": [[9.228, 5.328, 0.0], [-9.228, 5.328, 0.0], [0.0, 0.0, 44.974]], "sites_fractional": [["Si", 0.9944, 0.4955, 0.6095], ["Si", 0.1653, 0.8307, 0.6084], ["Si", 0.9961, 0.9953, 0.6076], ["Si", 0.1673, 0.33, 0.61], ["Si", 0.3304, 0.6633, 0.6105], ["Si", 0.3246, 0.1551, 0.6118], ["Si", 0.5003, 0.503, 0.6101], ["Si", 0.6657, 0.8311, 0.6066], ["Si", 0.496, 0.9988, 0.6103], ["Si", 0.6644, 0.3314, 0.6096], ["Si", 0.8309, 0.6636, 0.6095], ["Si", 0.8326, 0.1577, 0.6116], ["C", 0.1633, 0.6621, 0.5961], ["C", 0.3319, 0.9976, 0.5947], ["C", 0.1648, 0.1636, 0.5958], ["C", 0.3322, 0.4976, 0.5961], ["C", 0.4973, 0.8317, 0.5961], ["C", 0.4939, 0.3292, 0.5982], ["C", 0.666, 0.6638, 0.5946], ["C", 0.8318, 0.9967, 0.5938], ["C", 0.6668, 0.1645, 0.5971], ["C", 0.8303, 0.4979, 0.595], ["C", 0.9969, 0.8287, 0.595], ["C", 0.9989, 0.3296, 0.5973], ["Si", 0.166, 0.6657, 0.5538], ["Si", 0.3334, 0.0001, 0.5534], ["Si", 0.1669, 0.1664, 0.5536], ["Si", 0.3331, 0.4994, 0.5538], ["Si", 0.4991, 0.8333, 0.5537], ["Si", 0.498, 0.332, 0.5544], ["Si", 0.6668, 0.6658, 0.553], ["Si", 0.8332, 0.9999, 0.5528], ["Si", 0.6669, 0.1661, 0.5543], ["Si", 0.833, 0.5001, 0.5533], ["Si", 0.9989, 0.8319, 0.5532], ["Si", 0.9997, 0.3325, 0.5542], ["C", 0.1667, 0.5, 0.5395], ["C", 0.3333, 0.8333, 0.5395], ["C", 0.1667, 1.0, 0.5395], ["C", 0.3333, 0.3333, 0.5395], ["C", 0.5, 0.6667, 0.5395], ["C", 0.5, 0.1667, 0.5395], ["C", 0.6667, 0.5, 0.5395], ["C", 0.8333, 0.8333, 0.5395], ["C", 0.6667, 1.0, 0.5395], ["C", 0.8333, 0.3333, 0.5395], ["C", 0.0, 0.6667, 0.5395], ["C", 0.0, 0.1667, 0.5395], ["Si", 0.1667, 0.5, 0.4974], ["Si", 0.3333, 0.8333, 0.4974], ["Si", 0.1667, 1.0, 0.4974], ["Si", 0.3333, 0.3333, 0.4974], ["Si", 0.5, 0.6667, 0.4974], ["Si", 0.5, 0.1667, 0.4974], ["Si", 0.6667, 0.5, 0.4974], ["Si", 0.8333, 0.8333, 0.4974], ["Si", 0.6667, 1.0, 0.4974], ["Si", 0.8333, 0.3333, 0.4974], ["Si", 0.0, 0.6667, 0.4974], ["Si", 0.0, 0.1667, 0.4974], ["C", 0.1667, 0.6667, 0.4833], ["C", 0.3333, 0.0, 0.4833], ["C", 0.1667, 0.1667, 0.4833], ["C", 0.3333, 0.5, 0.4833], ["C", 0.5, 0.8333, 0.4833], ["C", 0.5, 0.3333, 0.4833], ["C", 0.6667, 0.6667, 0.4833], ["C", 0.8333, 0.0, 0.4833], ["C", 0.6667, 0.1667, 0.4833], ["C", 0.8333, 0.5, 0.4833], ["C", 0.0, 0.8333, 0.4833], ["C", 0.0, 0.3333, 0.4833], ["Si", 0.1667, 0.6667, 0.4414], ["Si", 0.3333, 0.0, 0.4414], ["Si", 0.1667, 0.1667, 0.4414], ["Si", 0.3333, 0.5, 0.4414], ["Si", 0.5, 0.8333, 0.4414], ["Si", 0.5, 0.3333, 0.4414], ["Si", 0.6667, 0.6667, 0.4414], ["Si", 0.8333, 0.0, 0.4414], ["Si", 0.6667, 0.1667, 0.4414], ["Si", 0.8333, 0.5, 0.4414], ["Si", 0.0, 0.8333, 0.4414], ["Si", 0.0, 0.3333, 0.4414], ["C", 1.0, 0.5, 0.4275], ["C", 0.1667, 0.8333, 0.4275], ["C", 0.0, 0.0, 0.4275], ["C", 0.1667, 0.3333, 0.4275], ["C", 0.3333, 0.6667, 0.4275], ["C", 0.3333, 0.1667, 0.4275], ["C", 0.5, 0.5, 0.4275], ["C", 0.6667, 0.8333, 0.4275], ["C", 0.5, 1.0, 0.4275], ["C", 0.6667, 0.3333, 0.4275], ["C", 0.8333, 0.6667, 0.4275], ["C", 0.8333, 0.1667, 0.4275], ["Si", 1.0, 0.5, 0.3854], ["Si", 0.1667, 0.8333, 0.3854], ["Si", 0.0, 0.0, 0.3854], ["Si", 0.1667, 0.3333, 0.3854], ["Si", 0.3333, 0.6667, 0.3854], ["Si", 0.3333, 0.1667, 0.3854], ["Si", 0.5, 0.5, 0.3854], ["Si", 0.6667, 0.8333, 0.3854], ["Si", 0.5, 1.0, 0.3854], ["Si", 0.6667, 0.3333, 0.3854], ["Si", 0.8333, 0.6667, 0.3854], ["Si", 0.8333, 0.1667, 0.3854], ["C", 0.1667, 0.6667, 0.3714], ["C", 0.3333, 0.0, 0.3714], ["C", 0.1667, 0.1667, 0.3714], ["C", 0.3333, 0.5, 0.3714], ["C", 0.5, 0.8333, 0.3714], ["C", 0.5, 0.3333, 0.3714], ["C", 0.6667, 0.6667, 0.3714], ["C", 0.8333, 0.0, 0.3714], ["C", 0.6667, 0.1667, 0.3714], ["C", 0.8333, 0.5, 0.3714], ["C", 0.0, 0.8333, 0.3714], ["C", 0.0, 0.3333, 0.3714], ["H", 0.1667, 0.6667, 0.3476], ["H", 0.3333, 0.0, 0.3476], ["H", 0.1667, 0.1667, 0.3476], ["H", 0.3333, 0.5, 0.3476], ["H", 0.5, 0.8333, 0.3476], ["H", 0.5, 0.3333, 0.3476], ["H", 0.6667, 0.6667, 0.3476], ["H", 0.8333, 0.0, 0.3476], ["H", 0.6667, 0.1667, 0.3476], ["H", 0.8333, 0.5, 0.3476], ["H", 0.0, 0.8333, 0.3476], ["H", 0.0, 0.3333, 0.3476], ["Si", 0.0008, 0.5098, 0.997], ["Si", 0.1693, 0.8386, 0.0], ["Si", 0.0028, 0.0059, 0.0004], ["Si", 0.1686, 0.334, 0.999], ["Si", 0.3315, 0.6654, 0.9998], ["Si", 0.3337, 0.1661, 0.0003], ["Si", 0.5012, 0.5023, 0.0004], ["Si", 0.6745, 0.8379, 0.9984], ["Si", 0.5001, 0.0013, 0.0006], ["Si", 0.6681, 0.3346, 0.0005], ["Si", 0.8387, 0.6729, 0.9999], ["Si", 0.8323, 0.1693, 0.0006], ["C", 0.1684, 0.6704, 0.0133], ["C", 0.3351, 0.0016, 0.0146], ["C", 0.1689, 0.1694, 0.0141], ["C", 0.3338, 0.5006, 0.0138], ["C", 0.5026, 0.8334, 0.012], ["C", 0.5008, 0.3352, 0.0131], ["C", 0.6691, 0.669, 0.0131], ["C", 0.8355, 0.004, 0.0142], ["C", 0.6662, 0.1679, 0.0148], ["C", 0.8336, 0.5033, 0.0133], ["C", 0.0029, 0.8387, 0.0142], ["C", 0.0021, 0.3394, 0.0117], ["Si", 0.1667, 0.667, 0.0555], ["Si", 0.3334, 0.9999, 0.0562], ["Si", 0.1667, 0.1669, 0.056], ["Si", 0.3329, 0.4997, 0.0559], ["Si", 0.5007, 0.8331, 0.0553], ["Si", 0.5001, 0.3336, 0.0558], ["Si", 0.6672, 0.667, 0.0556], ["Si", 0.8335, 0.0005, 0.0559], ["Si", 0.6664, 0.1667, 0.0563], ["Si", 0.8335, 0.5006, 0.0555], ["Si", 0.0006, 0.8344, 0.056], ["Si", 0.0005, 0.335, 0.055], ["C", 0.1667, 0.5, 0.0699], ["C", 0.3333, 0.8333, 0.0699], ["C", 0.1667, 1.0, 0.0699], ["C", 0.3333, 0.3333, 0.0699], ["C", 0.5, 0.6667, 0.0699], ["C", 0.5, 0.1667, 0.0699], ["C", 0.6667, 0.5, 0.0699], ["C", 0.8333, 0.8333, 0.0699], ["C", 0.6667, 1.0, 0.0699], ["C", 0.8333, 0.3333, 0.0699], ["C", 0.0, 0.6667, 0.0699], ["C", 0.0, 0.1667, 0.0699], ["Si", 0.1667, 0.5, 0.112], ["Si", 0.3333, 0.8333, 0.112], ["Si", 0.1667, 1.0, 0.112], ["Si", 0.3333, 0.3333, 0.112], ["Si", 0.5, 0.6667, 0.112], ["Si", 0.5, 0.1667, 0.112], ["Si", 0.6667, 0.5, 0.112], ["Si", 0.8333, 0.8333, 0.112], ["Si", 0.6667, 1.0, 0.112], ["Si", 0.8333, 0.3333, 0.112], ["Si", 0.0, 0.6667, 0.112], ["Si", 0.0, 0.1667, 0.112], ["C", 0.1667, 0.6667, 0.126], ["C", 0.3333, 0.0, 0.126], ["C", 0.1667, 0.1667, 0.126], ["C", 0.3333, 0.5, 0.126], ["C", 0.5, 0.8333, 0.126], ["C", 0.5, 0.3333, 0.126], ["C", 0.6667, 0.6667, 0.126], ["C", 0.8333, 0.0, 0.126], ["C", 0.6667, 0.1667, 0.126], ["C", 0.8333, 0.5, 0.126], ["C", 0.0, 0.8333, 0.126], ["C", 0.0, 0.3333, 0.126], ["Si", 0.1667, 0.6667, 0.168], ["Si", 0.3333, 0.0, 0.168], ["Si", 0.1667, 0.1667, 0.168], ["Si", 0.3333, 0.5, 0.168], ["Si", 0.5, 0.8333, 0.168], ["Si", 0.5, 0.3333, 0.168], ["Si", 0.6667, 0.6667, 0.168], ["Si", 0.8333, 0.0, 0.168], ["Si", 0.6667, 0.1667, 0.168], ["Si", 0.8333, 0.5, 0.168], ["Si", 0.0, 0.8333, 0.168], ["Si", 0.0, 0.3333, 0.168], ["C", 1.0, 0.5, 0.1818], ["C", 0.1667, 0.8333, 0.1818], ["C", 0.0, 0.0, 0.1818], ["C", 0.1667, 0.3333, 0.1818], ["C", 0.3333, 0.6667, 0.1818], ["C", 0.3333, 0.1667, 0.1818], ["C", 0.5, 0.5, 0.1818], ["C", 0.6667, 0.8333, 0.1818], ["C", 0.5, 1.0, 0.1818], ["C", 0.6667, 0.3333, 0.1818], ["C", 0.8333, 0.6667, 0.1818], ["C", 0.8333, 0.1667, 0.1818], ["Si", 1.0, 0.5, 0.2239], ["Si", 0.1667, 0.8333, 0.2239], ["Si", 0.0, 0.0, 0.2239], ["Si", 0.1667, 0.3333, 0.2239], ["Si", 0.3333, 0.6667, 0.2239], ["Si", 0.3333, 0.1667, 0.2239], ["Si", 0.5, 0.5, 0.2239], ["Si", 0.6667, 0.8333, 0.2239], ["Si", 0.5, 1.0, 0.2239], ["Si", 0.6667, 0.3333, 0.2239], ["Si", 0.8333, 0.6667, 0.2239], ["Si", 0.8333, 0.1667, 0.2239], ["C", 0.1667, 0.6667, 0.238], ["C", 0.3333, 0.0, 0.238], ["C", 0.1667, 0.1667, 0.238], ["C", 0.3333, 0.5, 0.238], ["C", 0.5, 0.8333, 0.238], ["C", 0.5, 0.3333, 0.238], ["C", 0.6667, 0.6667, 0.238], ["C", 0.8333, 0.0, 0.238], ["C", 0.6667, 0.1667, 0.238], ["C", 0.8333, 0.5, 0.238], ["C", 0.0, 0.8333, 0.238], ["C", 0.0, 0.3333, 0.238], ["H", 0.1667, 0.6667, 0.2618], ["H", 0.3333, 0.0, 0.2618], ["H", 0.1667, 0.1667, 0.2618], ["H", 0.3333, 0.5, 0.2618], ["H", 0.5, 0.8333, 0.2618], ["H", 0.5, 0.3333, 0.2618], ["H", 0.6667, 0.6667, 0.2618], ["H", 0.8333, 0.0, 0.2618], ["H", 0.6667, 0.1667, 0.2618], ["H", 0.8333, 0.5, 0.2618], ["H", 0.0, 0.8333, 0.2618], ["H", 0.0, 0.3333, 0.2618], ["O", 0.8294, 0.7602, 0.8032], ["O", 0.0789, 0.2899, 0.8001], ["Be", 0.9142, 0.2269, 0.795], ["Be", 0.2949, 0.6644, 0.6775], ["O", 0.9985, 0.014, 0.9631], ["O", 0.1576, 0.662, 0.7421], ["O", 0.2313, 0.2385, 0.8639], ["O", 0.342, 0.4368, 0.8993], ["Ta", 0.1941, 0.3344, 0.6886], ["Be", 0.6855, 0.8471, 0.9259], ["O", 0.5211, 0.5411, 0.6467], ["O", 0.4919, 0.1259, 0.9166], ["O", 0.0375, 0.6401, 0.854], ["O", 0.5311, 0.5557, 0.7504], ["O", 0.5726, 0.3914, 0.8623], ["Ta", 0.4447, 0.0489, 0.8347], ["O", 0.1703, 0.8494, 0.9634], ["O", 0.6858, 0.8342, 0.643], ["Ta", 0.4274, 0.4332, 0.8564], ["O", 0.8811, 0.7666, 0.8582], ["Be", 0.86, 0.8459, 0.9501], ["O", 0.6032, 0.0832, 0.858], ["Be", 0.403, 0.2601, 0.7927], ["O", 0.2916, 0.0284, 0.8558], ["O", 0.4972, 0.0086, 0.9638], ["O", 0.8395, 0.1263, 0.6466], ["Ta", 0.7986, 0.2789, 0.7376], ["O", 0.26, 0.6085, 0.7988], ["O", 0.7637, 0.9469, 0.8637], ["O", 0.6792, 0.5321, 0.6968], ["O", 0.5298, 0.7087, 0.919], ["O", 0.4413, 0.1034, 0.7098], ["O", 0.0473, 0.1651, 0.7045], ["Ta", 0.6544, 0.6866, 0.6735], ["O", 0.7555, 0.3222, 0.6992], ["Ta", 0.4027, 0.6999, 0.831], ["O", 0.1812, 0.326, 0.6473], ["Ta", 0.9209, 0.6721, 0.8247], ["Be", 0.5485, 0.7068, 0.7373], ["O", 0.9871, 0.6937, 0.9103], ["Be", 0.23, 0.0993, 0.8765], ["O", 0.4805, 0.0046, 0.6465], ["Ta", 0.8114, 0.9025, 0.8261], ["O", 0.2553, 0.4758, 0.8422], ["O", 0.9904, 0.9848, 0.6443], ["O", 0.925, 0.8006, 0.7252], ["Be", 0.5975, 0.3823, 0.8273], ["O", 0.3689, 0.3592, 0.7048], ["Be", 0.4347, 0.0978, 0.745], ["O", 0.3264, 0.7555, 0.8613], ["O", 0.9974, 0.5437, 0.9619], ["O", 0.9905, 0.617, 0.6979], ["Be", 0.7659, 0.4004, 0.7848], ["O", 0.3215, 0.6422, 0.9631], ["O", 0.7087, 0.8426, 0.9627], ["Be", 0.0821, 0.5497, 0.7157], ["Be", 0.0307, 0.7805, 0.705], ["Be", 0.1812, 0.444, 0.8105], ["O", 0.3962, 0.8887, 0.81], ["Be", 0.1129, 0.1616, 0.8055], ["O", 0.1432, 0.5074, 0.9009], ["Ta", 0.3895, 0.5519, 0.9364], ["O", 0.7142, 0.4069, 0.7523], ["O", 0.2804, 0.9629, 0.7607], ["O", 0.1735, 0.3204, 0.9624], ["O", 0.95, 0.2508, 0.862], ["O", 0.6674, 0.3189, 0.9638], ["Be", 0.9781, 0.6648, 0.9472], ["Ta", 0.1439, 0.6789, 0.8902], ["Ta", 0.3087, 0.0069, 0.9347], ["O", 0.2917, 0.1172, 0.6482], ["O", 0.818, 0.6523, 0.6478], ["Ta", 0.7639, 0.1103, 0.881], ["O", 0.8257, 0.8308, 0.916], ["Ta", 0.6664, 0.1724, 0.9397], ["O", 0.3278, 0.1488, 0.9641], ["O", 0.05, 0.0351, 0.7577], ["O", 0.4503, 0.7949, 0.7573], ["Ta", 0.5396, 0.4154, 0.7307], ["O", 0.7073, 0.8435, 0.7476], ["O", 0.8108, 0.8975, 0.6882], ["O", 0.7809, 0.2679, 0.9056], ["O", 0.0421, 0.1975, 0.9139], ["O", 0.1979, 0.0443, 0.9084], ["O", 0.9875, 0.3966, 0.7315], ["O", 0.6748, 0.3513, 0.6458], ["O", 0.5248, 0.2182, 0.8125], ["Ta", 0.6379, 0.9566, 0.7692], ["O", 0.0798, 0.7346, 0.7975], ["Ta", 0.3453, 0.9778, 0.6781], ["O", 0.5208, 0.6382, 0.8527], ["Be", 0.0702, 0.1694, 0.9471], ["O", 0.7989, 0.0572, 0.7998], ["O", 0.1621, 0.8461, 0.6442], ["Ta", 0.9087, 0.9638, 0.7275], ["O", 0.6877, 0.0015, 0.9163], ["O", 0.8133, 0.1651, 0.9644], ["O", 0.1441, 0.9333, 0.6912], ["O", 0.1957, 0.5123, 0.6958], ["O", 0.8036, 0.0976, 0.7408], ["Be", 0.1884, 0.0422, 0.7699], ["Be", 0.8912, 0.7673, 0.8948], ["O", 0.5778, 0.0911, 0.7588], ["Ta", 0.2509, 0.7735, 0.7725], ["O", 0.0007, 0.0373, 0.8254], ["Be", 0.1199, 0.9655, 0.6573], ["O", 0.3231, 0.8068, 0.692], ["O", 0.9675, 0.4881, 0.646], ["O", 0.7644, 0.48, 0.8146], ["O", 0.5933, 0.8232, 0.8094], ["O", 0.3288, 0.6568, 0.6459], ["O", 0.5328, 0.6875, 0.7021], ["O", 0.8428, 0.3128, 0.7833], ["O", 0.4563, 0.4018, 0.815], ["O", 0.2438, 0.1445, 0.7972], ["Be", 0.8431, 0.9876, 0.6574], ["O", 0.8662, 0.7035, 0.9634], ["Ta", 0.1242, 0.3257, 0.8839], ["Ta", 0.8236, 0.4836, 0.6722], ["O", 0.2798, 0.832, 0.9126], ["O", 0.4925, 0.504, 0.963], ["O", 0.4374, 0.2525, 0.7572]]}, "definitions": "The barrier for holes is the channel's valence edge less the insulator's, and that for electrons is the insulator's conduction edge less the channel's. By our own rule, the glass's valence edge passes over one filled level for every 20 anions, which in oxides usually puts it 0.2 to 0.7 eV under the highest, and with nitrogen can put it further. Its conduction edge passes over up to as many empty levels that are spread over fewer than ten atoms.", "run_times": ["r²SCAN and HSE06 on the channel's crystal (8 atoms): 8 s on 16 vCPUs (Intel Xeon).", "melt, quench and vibrations of the glass with PET-MAD, 6 runs (110 atoms): 1,181 to 3,179 s each on 4 vCPUs (AMD EPYC, Intel Xeon).", "r²SCAN relaxation of the glass in the DFT code, 6 runs (110 atoms): 138 to 606 s each on 16 vCPUs (AMD EPYC, Intel Xeon).", "levels of the glass in the DFT code, once with HSE06 and twice with dielectric-dependent PBE0, 6 runs (110 atoms): 315 to 373 s each on 16 vCPUs (AMD EPYC, Intel Xeon).", "melt and quench of the insulator on the channel with PET-MAD, 10 runs (290 atoms): 1,152 to 1,842 s each on 16 vCPUs (AMD EPYC, Intel Xeon).", "r²SCAN relaxation of the stack in the DFT code, 10 runs (386 atoms): 238 to 728 s each on 16 vCPUs (Intel Xeon)."]}